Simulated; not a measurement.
{"formula": "LaMg5Ga3", "space_group": "Cmcm", "property": "optical response and colour of a metal", "method": {"name": "r²SCAN", "program": "dft", "known_error": "In our tests on 21 metals, its reflectance near 633 nm missed the measured one by 4 percentage points in the median, but by 19 to 28 in copper, TiN and AuAl₂, and in an earlier test by 38 in VN."}, "notes": ["The spectrum is that of independent particles, without local fields or spin–orbit coupling. The free electrons' damping isn't calculated, but taken as 0.1 eV. The transitions between bands are smeared by 0.1 eV, and their lifetimes, which would smooth peaks and dips, are left out.", "A reflectance is a flat surface's at normal incidence, and the colour is that of its mirror reflection in daylight. They and ε are means over polarisations. The film is free-standing and has that mean ε, and the sunlight is AM1.5G. The sphere is far smaller than the wavelength, and a value for a range is a mean over photon energy. The dip is the lowest clear local minimum from 390 to 750 nm, and its place is only rough.", "r²SCAN misplaces the f levels of La, so the transitions from or to them are unreliable.", "The lowest plasmon is taken as the first energy at which ε₁ rises through zero with an ε₂ under 2, or under 5 if that zero is sharp. The strongest peak of energy loss can lie far higher. Over 8 eV ε₁ often grazes zero, so the plasmon can be many eV wide, and another zero could have counted. Its energy hasn't been tested against measurement."], "values": {"unscreened_plasma_energy_of_free_electrons_eV": 3.4, "least_unscreened_plasma_energy_over_polarisations_eV": 2.79, "polarisation_of_plasmon_and_onset": "along a", "lowest_plasmon_eV": 12.15, "interband_onset_eV": null, "reflectance_percent": {"450 nm": 63, "550 nm": 61, "633 nm": 62, "650 nm": 62}, "permittivity_at_633_nm": {"ε1": -6.5, "ε2": 24}, "dip_in_reflectance": {"wavelength_nm": 570, "reflectance_percent": 60}, "interband_ε2": {"0.5 eV": 74, "0.75 eV": 56, "1 eV": 53, "1.25 eV": 37, "1.5 eV": 32, "2 eV": 23, "3 eV": 14, "5 eV": 3.5}, "plasmonic_quality_−ε1/ε2_at_633_nm": 0.27, "colour_CIELAB": {"L*": 83, "a*": 0, "b*": -1, "C*": 1}, "sunlight_absorbed_by_an_opaque_piece_percent": 35, "daylight_through_a_10_nm_film_percent": 18, "width_of_hyperbolic_range_eV": 0.0, "absorption_of_a_small_sphere_in_water_um2_per_um3": {"400 to 700 nm": 13, "700 to 1350 nm": 4.1}, "mean_interband_ε2_from_800_to_2500_nm": 49}, "structure": {"cell": {"a": 4.34, "b": 14.275, "c": 13.12}, "sites": [["La", "4c", 0, 0.1606, 0.25], ["Mg", "4a", 0, 0, 0], ["Mg", "8f", 0, 0.1966, 0.5539], ["Mg", "8f", 0, 0.4352, 0.1421], ["Ga", "4c", 0, 0.866, 0.25], ["Ga", "8f", 0, 0.3846, 0.5681]], "relaxed_in": "r²SCAN", "starting_structure": "a calculated one from the Alexandria database"}, "ground_state": {"method": "r²SCAN", "program": "dft", "energy_above_hull_meV_per_atom": 93, "magnetic_order": "none"}, "notes_on_the_results": {"notes": ["The free electrons' plasma energy is 3.40 eV (4.2 along a, 3.0 along b and 2.8 along c). The plasmon is given for light polarised along a, where the crystal conducts best. With the transitions between bands, the lowest plasmon lies at 12.15 eV, where that polarisation's ε₁ rises through zero and ε₂, with the free electrons' part, is 0.14.", "For light polarised along a, the ε₂ of the transitions between bands is already over 1 at 0.3 eV, the lowest energy that is looked at, so no onset is given. A clear window, in which it stays under 1 just above the plasmon, is looked for only where the plasmon lies under 5 eV.", "The absorption of a small sphere of it in water has no strong, clear peak between 0.5 and 5 eV, but rises to 119 μm² per μm³ by 5 eV. The sphere's plasmon needs ε₁ near −3.5 and a small ε₂.", "From 0.3 eV, the lowest energy that is looked at, to 1.07 eV, ε₁ is negative for one polarisation and positive for another. But to count as hyperbolic it has to be larger in size than ε₂ in both, and no such range is 0.05 eV wide. Within that stretch it comes nearest at 0.40 eV, where ε is −73 + 84i along a, 2.6 + 99i along b and 27 + 97i along c."]}, "run_times": {"this_property": ["r²SCAN single point with independent-particle optics (18 atoms, 180 k-points, 90-point k-mesh for the optics, 240 bands, k·p interpolation between the k-points): 2.7 min on 16 vCPUs (Intel Xeon)."]}}